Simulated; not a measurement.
{"formula": "PtAuGa2", "space_group": "C2/m", "property": "electric field gradients and quadrupole couplings", "method": {"name": "r²SCAN", "program": "dft", "known_error": "These runs use's own PAW data, which differ from the ground state's."}, "notes": ["The gradients are for atoms at rest. Vzz is the tensor's principal value of largest size. A coupling is the size of eQVzz/h, for the isotope's tabulated quadrupole moment Q (Stone, IAEA, INDC(NDS)-0833, 2021).", "Spin–orbit coupling is left out, which can move the gradients at and beside Pt and Au. In our tests it moved some heavy elements' by next to nothing, and Bi's in Bi₂Se₃ by over half.", "We haven't compared a gradient at Pt with measurement, so the known error doesn't cover it."], "caution": "Some of these results are doubtful; see the notes after them.", "values": {"sites": {"Pt": {"Vzz_1e21_V_per_m2": -22.6, "asymmetry": 0.08}, "Au": {"Vzz_1e21_V_per_m2": -35.2, "asymmetry": 0.04, "Vzz_axis": "along c (towards a neighbouring Pt)", "isotope": "197Au", "quadrupole_coupling_size_MHz": 466, "highest_NQR_line_MHz": 233}, "Ga": {"Vzz_1e21_V_per_m2": 4.41, "asymmetry": 0.13, "isotope": "69Ga", "quadrupole_coupling_size_MHz": 18.2, "highest_NQR_line_MHz": 9.14}}}, "structure": {"cell": {"a": 6.816, "b": 3.896, "c": 5.394, "beta": 89.97}, "sites": [["Pt", "2a", 0, 0, 0], ["Au", "2c", 0, 0, 0.5], ["Ga", "4i", 0.3315, 0, 0.2257]], "relaxed_in": "r²SCAN", "starting_structure": "a calculated one from the Alexandria database"}, "ground_state": {"method": "r²SCAN", "program": "dft", "energy_above_hull_meV_per_atom": 27, "magnetic_order": "none"}, "notes_on_the_results": {"notes": ["By Löwdin's projections in the DFT code, Au's d orbitals hold 9.54 electrons, and dxy + dx²−y² − (dxz + dyz)/2 − dz² is +0.08, with z along the axis of Vzz. These counts move charge from anions to cations, so they compare only between sites with like neighbours, and to about 0.03 electron. A positive imbalance makes Vzz more positive, but uneven p orbitals, which aren't counted, often outweigh it.", "The gradient at Pt is what is left of large parts that cancel.", "The gradient at Au is less sure than the known error says. Those of linear gold(I) were 11 to 38% too small, and those of square-planar gold(III) up to 1.9 mm/s off, most of all where the measured one is near zero.", "At Pt and Ga, a coarser mesh of k-points may change the gradient by up to a quarter, or by 0.04 × 10²¹ V/m² where it is small.", "The remaining notes are on the crystal's structure and ground state.", "The crystal's structure is within 0.1 Å of space group P-3m1.", "The crystal lies 27 meV per atom above another structure of this formula, one built by analogy with a form of Er₂PtAu, in space group Pmc2_1."]}, "run_times": {"this_property": ["r²SCAN single point with electric field gradients (4 atoms, 14,400 k-points): 76 s on 16 vCPUs (Intel Xeon).", "r²SCAN single point with electric field gradients on a coarser k-mesh as a check (4 atoms, 5,733 k-points): 2.6 min on 4 vCPUs (Intel Xeon).", "r²SCAN single point (4 atoms, 3,179 k-points): 18 s on 16 vCPUs (Intel Xeon).", "Together these used 36 vCPU-minutes."]}}